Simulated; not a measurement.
{"guest": "O", "face": "IrAl(110)", "about": "O on the face and between the atoms under it. That bears on whether it gathers at the face of a growing film of IrAl, or is buried in it. The face was cut from the crystal with a = 3.01 Å, with Al and Ir outermost.", "coverage": "1 O atom in the cell, or 2.0 on each nm²", "method": "Plane-wave PAW DFT in VASP 6.6.1, with its usual datasets at 450 eV. rev-vdW-DF2 made the structures, from the proposals of the learned potential PET-MAD. RPBE, BEEF-vdW and r²SCAN+rVV10 are single points on those, with all lengths scaled to each one's own lattice. The face is an ideal one, in a small cell with no other defect, and energies are electronic unless they say otherwise. The slab is Al24Ir24, 10.8 Å thick with its lowest 16 atoms held, in a cell of 0.51 nm² by 24.1 Å. Its k-mesh is 3×3 for structures and 5×5 for energies, which are extrapolated from a Gaussian smearing of 0.2 eV, and have a dipole correction. The slab's runs have no spin, and each state was tested for a magnet from one start in rev-vdW-DF2. Against rev-vdW-DF2's, lengths are +0.8% in RPBE, +0.5% in BEEF-vdW, -0.5% in r²SCAN+rVV10. A depth is measured from the surface that a ball of radius 4 Å traces as it rolls over the film's nuclei. An atom is on the face where that is negative, shallow down to 2.15 Å, and deep from there to 4.3 Å.", "search": "PET-MAD relaxed 125 starts of the atom, on the face and under it, and found 12 minima that leave the other atoms on their sites. DFT relaxed the lowest few of each zone, and also started in up to three shallow holes where PET-MAD has no minimum. A zone's state is the lowest that ended there. Any structure in which whole planes of the film had slid was set aside, even if lower, since these values are for the unfaulted film. PET-MAD then tried 31 bands between near minima, and 48 pushes of the atom. A top is the highest saddle that DFT converged on the lowest route that was found between two states, and was followed down on both sides. A route may begin at any site on the face whose depth is less than −0.8 Å, since moves along the face are taken to be easier. A lower state or route may exist, and a hop this near the face needn't have the bulk's barrier. Last, as a test, each buried state with a film atom over 0.6 Å off its clean site was shaken at random, by about 0.08 Å an atom, and relaxed again. One such shake can miss an unstable state.", "known_errors": ["Our check against measurements, mostly quoted ones, had only lone atoms in pure metals, with no halogen and only two on a lattice site. It added the interstitials' zero-point energies. For the deepest H's energy against the enthalpy of solution in the bulk, in 14 cases (H), rev-vdW-DF2 was off by a mean 0.11 eV (24% of their mean size), and by 21% in the changes between them, which met our mark. The first figure is 42% in RPBE, 52% in BEEF-vdW and 23% in r²SCAN+rVV10. For the face's state against the deepest, beside the enthalpy of segregation, in 15 cases (C, S, Si and H), rev-vdW-DF2 was off by a mean 0.29 eV (23% of their mean size), and by 56% in the changes between them, which missed our mark. The first figure is 25% in RPBE, 25% in BEEF-vdW and 30% in r²SCAN+rVV10. Those on a lattice site were off by 0.70 eV (50%) and 0.75 eV (79%), against measurements that we had marked beforehand as weak.", "For the barriers against measured ones, most of which are of diffusion in the bulk and were set beside the inner hop's, in 15 cases (C, H, N and O), rev-vdW-DF2 was off by a mean 0.24 eV (18% of their mean size), and by 34% in the changes between them, which missed our mark. The first figure is 17% in RPBE, 19% in BEEF-vdW and 19% in r²SCAN+rVV10.", "In random samples, the differences between a case's states and tops moved by a mean 0.01 eV (1% of their mean size) and at most 0.10 eV, in 174 cases, with two more k-points each way in rev-vdW-DF2. Lone atoms' formation energies then moved by a mean 0.01 eV (1% of their mean size) and at most 0.14 eV, in 171 cases. The Bader charges' grid wasn't tested.", "Our DFT code, a second code with its own datasets, differed on the energies between states and tops by a mean 0.02 eV (1% of their mean size) and at most 0.14 eV, in 122 cases, and in r²SCAN+rVV10 by a mean 0.02 eV (1% of their mean size) and at most 0.15 eV, in 122 cases. It didn't repeat the formation energies.", "On lattice sites, a larger slab moved those differences in rev-vdW-DF2 by a mean 0.11 eV (13% of their mean size) and at most 0.53 eV, in 18 cases, and the formation energies by a mean 0.09 eV (5% of their mean size) and at most 0.59 eV, in 20 cases.", "Between the atoms, a larger slab moved those differences in rev-vdW-DF2 by a mean 0.08 eV (4% of their mean size) and at most 0.37 eV, in 9 cases, and the formation energies by a mean 0.05 eV (4% of their mean size) and at most 0.20 eV, in 9 cases.", "With three times the starts, on the same potential, 1 of 119 states and 1 of 15 tops were new or over 0.05 eV lower."], "states": {"on the face": {"formation_energy_eV": {"from": "H2O less H2, in the gas", "rev-vdW-DF2": -0.4, "RPBE": -0.01, "BEEF-vdW": -0.32, "r²SCAN+rVV10": -0.41, "range": "0.40 eV, 140% of their mean size", "signs": "too near zero to tell"}, "in_rev-vdW-DF2": {"depth_Å": -1.32, "height_over_the_clean_face's_outermost_atoms_Å": 1.03, "nearest_neighbours_Å": {"Al": [1.83, 1.84], "Ir": [2.2]}, "bader_charge_e": -1.39, "largest_move_of_a_film_atom_Å": 0.12, "strain_energy_of_the_film_without_its_guests_on_the_structures_mesh_eV": 0.18, "wavenumbers_cm-1": "253 429 487", "it_and_its_neighbours_Å": "O 0.00 0.00 1.03; Al -0.95 1.26 0.08; Al 1.50 -0.48 0.08; Ir -1.02 -1.45 -0.28"}}, "shallow": {"formation_energy_eV": {"from": "H2O less H2, in the gas", "rev-vdW-DF2": 2.99, "RPBE": 3.55, "BEEF-vdW": 3.22, "r²SCAN+rVV10": 3.37, "range": "0.56 eV, 17% of their mean size", "signs": "agree"}, "energy_over_that_on_the_face_eV": {"rev-vdW-DF2": 3.39, "RPBE": 3.56, "BEEF-vdW": 3.54, "r²SCAN+rVV10": 3.78, "range": "0.39 eV, 11% of their mean size", "signs": "agree"}, "in_rev-vdW-DF2": {"depth_Å": 1.45, "height_over_the_clean_face's_outermost_atoms_Å": -1.54, "nearest_neighbours_Å": {"Al": [1.81, 1.86], "Ir": [2.05, 2.05]}, "bader_charge_e": -1.34, "largest_move_of_a_film_atom_Å": 0.32, "strain_energy_of_the_film_without_its_guests_on_the_structures_mesh_eV": 1.57, "wavenumbers_cm-1": "434 559 586", "it_and_its_neighbours_Å": "O 0.00 0.00 -1.54; Al 0.99 1.39 -2.13; Al -0.25 -0.36 0.27; Ir -1.81 0.51 -2.34; Ir 1.09 -1.54 -2.34"}}, "deep": {"formation_energy_eV": {"from": "H2O less H2, in the gas", "rev-vdW-DF2": 3.18, "RPBE": 3.73, "BEEF-vdW": 3.43, "r²SCAN+rVV10": 3.55, "range": "0.55 eV, 16% of their mean size", "signs": "agree"}, "energy_over_that_on_the_face_eV": {"rev-vdW-DF2": 3.59, "RPBE": 3.74, "BEEF-vdW": 3.75, "r²SCAN+rVV10": 3.96, "range": "0.37 eV, 10% of their mean size", "signs": "agree"}, "in_rev-vdW-DF2": {"depth_Å": 2.94, "height_over_the_clean_face's_outermost_atoms_Å": -3.24, "nearest_neighbours_Å": {"Al": [1.84, 1.84], "Ir": [2.03, 2.04]}, "bader_charge_e": -1.4, "largest_move_of_a_film_atom_Å": 0.62, "strain_energy_of_the_film_without_its_guests_on_the_structures_mesh_eV": 2.05, "wavenumbers_cm-1": "415 509 666", "it_and_its_neighbours_Å": "O 0.00 0.00 -3.24; Al -0.20 1.43 -2.09; Al -1.42 -0.30 -4.37; Ir -0.28 -1.52 -1.92; Ir 1.29 0.74 -4.63"}}}, "barriers": {"rates": "By transition-state theory for one atom, at kT/h over the highest in free energy of the top and the two states, with no tunnelling or count of equivalent paths. Only that atom vibrates, harmonically and as in rev-vdW-DF2, with modes under 50 cm⁻¹ raised to that. At a top it has the two modes across its own motion.", "°C": [200, 300, 400], "from the face to the shallow state": {"route": "PET-MAD's route has 1 saddle.", "inward": {"barrier_eV": {"rev-vdW-DF2": 3.54, "RPBE": 3.73, "BEEF-vdW": 3.65, "r²SCAN+rVV10": 3.91, "range": "0.37 eV, 10% of their mean size"}, "rev-vdW-DF2_zero_point_change_to_the_top_eV": -0.02, "rev-vdW-DF2_prefactor_at_300_°C_per_s": "8.4e+12", "log10_rate_constant_per_s": {"rev-vdW-DF2": [-24.6, -18.0, -13.4], "RPBE": [-26.7, -19.7, -14.8], "BEEF-vdW": [-25.8, -19.0, -14.2], "r²SCAN+rVV10": [-28.5, -21.2, -16.1], "range": [3.9, 3.2, 2.7]}}, "outward": {"barrier_eV": {"rev-vdW-DF2": 0.15, "RPBE": 0.18, "BEEF-vdW": 0.11, "r²SCAN+rVV10": 0.13, "range": "0.07 eV, 49% of their mean size"}, "rev-vdW-DF2_zero_point_change_to_the_top_eV": -0.05, "rev-vdW-DF2_prefactor_at_300_°C_per_s": "1.5e+13", "log10_rate_constant_per_s": {"rev-vdW-DF2": [12.1, 12.3, 12.5], "RPBE": [11.7, 12.0, 12.3], "BEEF-vdW": [12.5, 12.6, 12.8], "r²SCAN+rVV10": [12.2, 12.4, 12.6], "range": [0.8, 0.6, 0.5]}}, "top_in_rev-vdW-DF2": {"depth_Å": 0.9, "height_over_the_clean_face's_outermost_atoms_Å": -1.11, "nearest_neighbours_Å": {"Al": [1.81, 1.83], "Ir": [2.24, 2.25]}, "bader_charge_e": -1.38, "largest_move_of_a_film_atom_Å": 0.43, "strain_energy_of_the_film_without_its_guests_on_the_structures_mesh_eV": 1.42, "wavenumbers_cm-1": "203 611", "it_and_its_neighbours_Å": "O 0.00 0.00 -1.11; Al 0.82 1.14 -2.25; Al -0.57 -0.82 0.42; Ir -1.85 0.16 -2.36; Ir 0.79 -1.70 -2.36"}, "minima_on_its_two_sides_in_rev-vdW-DF2": {"outer": {"is": "on the face", "depth_Å": -1.45, "eV_against_the_top_on_the_structures_mesh": -2.96}, "inner": {"is": "shallow", "depth_Å": 1.46, "eV_against_the_top_on_the_structures_mesh": -0.16}}}, "from the shallow state to the deep state": {"route": "PET-MAD's route has 2 saddles, of which DFT tried the highest 2. DFT tried the tops of 2 routes.", "inward": {"barrier_eV": {"rev-vdW-DF2": 0.81, "RPBE": 0.77, "BEEF-vdW": 0.74, "r²SCAN+rVV10": 0.89, "range": "0.15 eV, 19% of their mean size"}, "rev-vdW-DF2_zero_point_change_to_the_top_eV": -0.02, "rev-vdW-DF2_prefactor_at_300_°C_per_s": "7.9e+12", "log10_rate_constant_per_s": {"rev-vdW-DF2": [4.5, 6.0, 7.0], "RPBE": [4.9, 6.4, 7.4], "BEEF-vdW": [5.2, 6.6, 7.6], "r²SCAN+rVV10": [3.7, 5.3, 6.5], "range": [1.5, 1.3, 1.1]}}, "outward": {"barrier_eV": {"rev-vdW-DF2": 0.61, "RPBE": 0.58, "BEEF-vdW": 0.54, "r²SCAN+rVV10": 0.71, "range": "0.17 eV, 28% of their mean size"}, "rev-vdW-DF2_zero_point_change_to_the_top_eV": -0.02, "rev-vdW-DF2_prefactor_at_300_°C_per_s": "7.8e+12", "log10_rate_constant_per_s": {"rev-vdW-DF2": [6.6, 7.7, 8.5], "RPBE": [6.9, 8.0, 8.7], "BEEF-vdW": [7.4, 8.4, 9.1], "r²SCAN+rVV10": [5.6, 6.9, 7.8], "range": [1.8, 1.5, 1.3]}}, "top_in_rev-vdW-DF2": {"depth_Å": 2.72, "height_over_the_clean_face's_outermost_atoms_Å": -3.02, "nearest_neighbours_Å": {"Al": [1.77, 1.77], "Ir": [2.08]}, "bader_charge_e": -1.39, "largest_move_of_a_film_atom_Å": 0.56, "strain_energy_of_the_film_without_its_guests_on_the_structures_mesh_eV": 2.11, "wavenumbers_cm-1": "468 725", "it_and_its_neighbours_Å": "O 0.00 0.00 -3.02; Al 1.06 0.98 -2.00; Al -0.19 -0.92 -4.52; Ir -1.82 -0.02 -2.01"}, "minima_on_its_two_sides_in_rev-vdW-DF2": {"outer": {"is": "deep", "depth_Å": 2.49, "eV_against_the_top_on_the_structures_mesh": -0.47}, "inner": {"is": "deep", "depth_Å": 2.94, "eV_against_the_top_on_the_structures_mesh": -0.61}}}}, "doubts": ["Some of these results are doubtful; see the notes after them."], "notes_on_the_results": {"doubts": ["The deep state has a whole plane of the film shifted sideways by 0.3 Å, so its energy may depend on the slab's size.", "The top before the deep state has a whole plane of the film shifted sideways by 0.3 Å, so its energy may depend on the slab's size."]}, "run_times": ["rev-vdW-DF2 single points on a crystal at several volumes in VASP (2 atoms): 395 s on 16 vCPUs (AMD EPYC).", "RPBE single points on a crystal at several volumes in VASP (2 atoms): 24 s on 16 vCPUs (AMD EPYC).", "BEEF-vdW single points on a crystal at several volumes in VASP (2 atoms): 438 s on 16 vCPUs (AMD EPYC).", "r²SCAN+rVV10 single points on a crystal at several volumes in VASP (2 atoms): 107 s on 16 vCPUs (AMD EPYC).", "a search with the learned potential PET-MAD, 6 runs (48 to 49 atoms): 14 to 1,180 s each on 16 vCPUs (AMD EPYC, Intel Xeon).", "rev-vdW-DF2 relaxation of a slab in VASP, with the learned potential PET-MAD choosing the steps, 13 runs (48 to 49 atoms): 183 to 2,092 s each on 16 vCPUs (AMD EPYC, Intel Xeon).", "rev-vdW-DF2 single point on a slab in VASP, with Bader's charges by critic2, 8 runs (48 to 49 atoms): 257 to 430 s each on 16 vCPUs (AMD EPYC, Intel Xeon).", "RPBE, BEEF-vdW and r²SCAN+rVV10 single points on a slab in VASP, 6 runs (48 to 49 atoms): 985 to 2,028 s each on 16 vCPUs (AMD EPYC, Intel Xeon).", "rev-vdW-DF2 test for spin in VASP (48 atoms): 706 s on 16 vCPUs (AMD EPYC).", "rev-vdW-DF2 test for spin, force constants of a guest, and single point without it in VASP, 5 runs (49 atoms): 912 to 1,324 s each on 16 vCPUs (AMD EPYC).", "rev-vdW-DF2 search for a saddle in VASP, with the learned potential PET-MAD choosing the steps, 4 runs (49 atoms): 454 to 886 s each on 16 vCPUs (AMD EPYC, Intel Xeon).", "rev-vdW-DF2 relaxations from a saddle's two sides in VASP, with the learned potential PET-MAD choosing the steps, 2 runs (49 atoms): 765 to 2,151 s each on 16 vCPUs (AMD EPYC).", "rev-vdW-DF2 relaxation of a molecule, and its single points in four functionals, in VASP, 2 runs (2 to 3 atoms): 132 to 209 s each on 16 vCPUs (AMD EPYC)."]}